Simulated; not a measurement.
{"formula": "Ti6AuAl5", "space_group": "P2/m", "property": "relaxed structure and formation energy", "method": {"name": "r²SCAN", "program": "dft", "known_error": "On alloys and other crystals with few anions or none in our tests, it missed measured formation enthalpies by 0.05 eV per atom and volumes by 1.5% on average. Its competing phases and elements may have used any of our builds. Put on one zero, their energies agreed within 0.13 meV per atom in nine of ten, but about one magnetic run in fifty ended in another state."}, "notes": ["A learned potential took the relaxation's first steps, and DFT finished it. No distortion of lower symmetry was looked for, except any that an order of spins or orbitals brings, so the crystal may be unstable against one.", "The values with spin–orbit coupling rest on a further run, with no atom moved and the spins started along c. All the others leave it out.", "The hull is built from a list of measured and predicted phases of these elements, in the same method. Most of those were relaxed by a learned potential and then loosely by DFT, which in a few left the potential's cell as it was.", "In our tests the cohesive energies of 22 transition metals missed by 0.4 eV per atom on average, and a compound carries its elements' errors in proportion.", "The states at the Fermi level are averaged over about 0.1 eV.", "A label such as Ti1 counts that element's sites, in the structure's order.", "The formation energy is relative to ω-Ti (lower in r²SCAN than its usual form), fcc Au and fcc Al.", "Our list of phases has no other structure of this formula, so none was compared.", "r²SCAN can give a metal moments that are too large, or that the real one lacks, and can choose the wrong order."], "values": {"formation_energy_eV_per_atom": -0.478, "energy_above_hull_meV_per_atom": 0, "cohesive_energy_eV_per_atom": 4.6, "band_gap_eV": 0.0, "states_at_fermi_level_per_eV_per_atom": 0.55, "unenhanced_sommerfeld_coefficient_mJ_per_K2_per_mol_of_atoms": 1.31, "density_g_per_cm3": 5.28, "volume_Å3_per_atom": 16.21, "magnetic_order": "antiferromagnetic", "kind_of_order_is_decided_in_this_method": true, "net_moment_μB_per_formula_unit": 0.0, "formation_energy_with_spin_orbit_eV_per_atom": -0.487, "band_gap_with_spin_orbit_eV": 0.0, "states_at_fermi_level_with_spin_orbit_per_eV_per_atom": 0.56, "dimensions_of_bonding": 3, "is_polar": false, "nearest_neighbours_Å": {"Au–Al": 2.74, "Ti–Ti": 2.76, "Al–Al": 2.78}, "neighbours": {"Ti1": "4 Ti (1 at 2.77 and 3 at 2.80 Å), 6 Al (2 at 2.85 and 4 at 2.87 Å) and 2 Au at 2.87 Å [cuboctahedron]", "Ti2": "4 Ti (1 at 2.76, 1 at 2.79 and 2 at 2.80 Å), 7 Al at 2.84 to 2.91 Å and 1 Au at 2.90 Å [cuboctahedron]", "Au": "4 Al (2 at 2.74 and 2 at 2.78 Å) and 8 Ti (4 at 2.87 and 4 at 2.90 Å) [cuboctahedron]", "Al1": "2 Au at 2.78 Å, 2 Al at 2.78 Å and 8 Ti (4 at 2.87 and 4 at 2.91 Å) [cuboctahedron]", "Al2": "1 Au at 2.74 Å, 3 Al (2 at 2.78 and 1 at 2.90 Å) and 8 Ti (4 at 2.85, 2 at 2.86 and 2 at 2.88 Å) [cuboctahedron]", "Al3": "4 Al (3 at 2.78 and 1 at 2.81 Å) and 8 Ti at 2.84 to 2.90 Å [cuboctahedron]"}, "lowest_mixture_of_other_formulas": [{"formula": "TiAl", "space_group": "P4/mmm", "share_of_atoms": 0.5, "formation_energy_eV_per_atom": -0.444, "structure_is_from": "the Materials Project"}, {"formula": "Ti3AuAl2", "space_group": "Cmmm", "share_of_atoms": 0.5, "formation_energy_eV_per_atom": -0.501, "structure_is_from": "OQMD"}], "energy_above_that_mixture_meV_per_atom": -6}, "structure": {"cell": {"a": 5.021, "b": 5.565, "c": 6.972, "beta": 92.95}, "sites": [["Ti", "2i", 0, 0.2513, 0], ["Ti", "4o", 0.3254, 0.2481, 0.3377], ["Au", "1d", 0.5, 0, 0], ["Al", "1e", 0.5, 0.5, 0], ["Al", "2m", 0.1733, 0, 0.6727], ["Al", "2n", 0.1685, 0.5, 0.6673]], "relaxed_in": "r²SCAN", "before_relaxation": {"source": "a guess, made by putting other elements into another crystal's structure, and relaxing or resizing it with learned potentials", "space_group": "P2/m", "cell": {"a": 4.969, "b": 5.583, "c": 6.931, "beta": 92.4}, "sites": [["Ti", "2i", 0, 0.2526, 0], ["Ti", "4o", 0.326, 0.2502, 0.3368], ["Au", "1d", 0.5, 0, 0], ["Al", "1e", 0.5, 0.5, 0], ["Al", "2m", 0.1734, 0, 0.6715], ["Al", "2n", 0.1687, 0.5, 0.6661]]}}, "notes_on_the_results": {"notes": ["The relaxed crystal is itself among the listed phases, one built by analogy with a form of Ti₆VAl₅."]}, "run_times": {"relaxation_and_ground_state": ["The learned potential PET-MAD, first guess at the structure, which DFT may not use (12 atoms): 14 s on 4 vCPUs (AMD EPYC).", "r²SCAN single point, 2 runs (12 atoms): 11 s (168 k-points, light settings) and 14 s (48 k-points, spin-polarised) on 4 vCPUs (AMD EPYC).", "r²SCAN single point, 54 runs (spin-polarised): from 8 s (12 atoms, 168 k-points, light settings) to 2.9 min (12 atoms, 480 k-points) on 16 vCPUs (AMD EPYC), summing to 25 min.", "r²SCAN relaxation, 12 runs (spin-polarised): from 23 s (12 atoms, 200 k-points, 2 steps) to 1.8 min (12 atoms, 480 k-points, 6 steps) on 16 vCPUs (AMD EPYC), summing to 10 min.", "r²SCAN single point, 3 runs (spin-polarised, light settings): from 45 s (12 atoms, 168 k-points) to 1.8 min (24 atoms, 100 k-points) on 16 vCPUs (AMD EPYC), summing to 3.5 min.", "r²SCAN single point with band energies (24 atoms, 240 k-points, bands at 184 k-points, spin-polarised): 1.9 min on 16 vCPUs (AMD EPYC).", "r²SCAN single point with density of states (24 atoms, 48 k-points, 384-point k-mesh for the density of states, spin-polarised): 38 s on 16 vCPUs (AMD EPYC).", "r²SCAN+SOC single point with density of states (24 atoms, 48 k-points, 384-point k-mesh for the density of states): 2.1 min on 16 vCPUs (AMD EPYC).", "Together these used 12 vCPU-hours."]}}